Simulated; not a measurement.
{"formula": "B6O", "space_group": "R-3m", "property": "phonon spectrum", "method": {"name": "harmonic phonons by finite displacements in r²SCAN", "program": "The DFT code for the forces and phonopy 4.13 for the interpolation, with our own scripts for the force constants and sums", "known_error": "In our tests of r²SCAN on insulators without moments, the highest optical frequency at Γ, without any longitudinal shift, was typically 1.3% from the measured one (91 crystals) and the entropy at 298 K 1.2% (62), with nine in ten within about 6 and 4%, but one soft polar mode was 30% too low."}, "notes": ["The force constants are from frozen waves at 4 distinct wavevectors, on a superlattice that is at least 10 Å across.", "The LO–TO splitting is from Born charges and ε∞ found by perturbation theory with r²SCAN.", "The sums over the modes are given whether or not the crystal survives to each temperature, and leave out anharmonicity and thermal expansion.", "An instability between the calculated wavevectors could be missed, as could a weak one to a uniform strain.", "The Debye temperature is that of a Debye spectrum with the same mean frequency, and can lie far from the usual one, which rests on the sound waves.", "The dispersion's lines are in the reciprocal axes of the conventional cell, and run from Γ up to the wave that doubles the primitive cell. A point with * is interpolated, which is least sure for the lowest branches, and can make a real mode imaginary. At ζ = 0 the longitudinal modes have their shift for that direction.", "Wavevectors q are in the reciprocal axes of the conventional cell.", "The remaining notes are on the crystal's structure and ground state.", "The gap in r²SCAN is typically 20 to 30% too narrow, by our tests."], "values": {"has_imaginary_modes": false, "highest_frequency_cm-1": 1166, "optical_frequencies_at_gamma_cm-1": [383, 417, 511, 511, 534, 556, 556, 564, 564, 566, 600, 600, 728, 728, 745, 746, 746, 798, 799, 800, 800, 816, 836, 836, 842, 842, 877, 892, 892, 912, 1042, 1042, 1051, 1061, 1061, 1105, 1135, 1135, 1152], "frequencies_at_zone_boundary_cm-1": {"q = (0, 1/2, 1)": [272, 321, 354, 365, 424, 426, 499, 522, 546, 567, 584, 593, 616, 629, 656, 665, 671, 675, 726, 746, 754, 760, 783, 789, 809, 815, 828, 833, 872, 878, 914, 919, 925, 999, 1022, 1079, 1087, 1113, 1117, 1133, 1140, 1154], "q = (1/2, 0, 1/2)": [274, 274, 285, 374, 420, 484, 503, 524, 550, 573, 573, 588, 603, 627, 627, 633, 697, 706, 742, 747, 769, 776, 784, 803, 803, 812, 819, 829, 859, 884, 888, 923, 928, 1014, 1022, 1082, 1083, 1114, 1125, 1126, 1144, 1152], "q = (0, 0, 3/2)": [274, 274, 308, 323, 323, 361, 421, 530, 530, 573, 573, 622, 646, 646, 651, 690, 690, 696, 745, 745, 750, 770, 813, 816, 816, 821, 821, 870, 870, 879, 880, 907, 907, 1056, 1058, 1058, 1070, 1070, 1075, 1141, 1141, 1166]}, "dispersion_cm-1": {"(ζ, 0, 0)": {"ζ = 0": [0, 0, 0, 383, 417, 511, 511, 534, 556, 556, 564, 564, 566, 600, 601, 728, 730, 745, 746, 746, 798, 799, 800, 800, 816, 836, 836, 842, 842, 877, 892, 900, 912, 1042, 1051, 1061, 1061, 1105, 1113, 1135, 1135, 1152], "ζ = 3/4*": [245, 261, 333, 367, 390, 406, 445, 504, 530, 568, 590, 619, 630, 634, 644, 670, 674, 722, 744, 765, 766, 775, 777, 790, 810, 818, 822, 837, 868, 881, 902, 907, 926, 1020, 1032, 1073, 1083, 1097, 1100, 1134, 1143, 1158], "ζ = 3/2": [272, 321, 354, 365, 424, 426, 499, 522, 546, 567, 584, 593, 616, 629, 656, 665, 671, 675, 726, 746, 754, 760, 783, 789, 809, 815, 828, 833, 872, 878, 914, 919, 925, 999, 1022, 1079, 1087, 1113, 1117, 1133, 1140, 1154]}, "(ζ, ζ, 0)": {"ζ = 0": [0, 0, 0, 383, 417, 511, 511, 534, 556, 556, 564, 564, 566, 600, 601, 728, 730, 745, 746, 746, 798, 799, 800, 800, 816, 836, 836, 842, 842, 877, 892, 900, 912, 1042, 1051, 1061, 1061, 1105, 1113, 1135, 1135, 1152], "ζ = 1/3*": [287, 314, 330, 392, 409, 448, 489, 507, 542, 581, 602, 611, 621, 630, 641, 665, 668, 675, 675, 759, 765, 768, 798, 799, 813, 814, 815, 840, 858, 862, 901, 925, 931, 1002, 1043, 1049, 1111, 1112, 1118, 1130, 1147, 1147], "ζ = 1/2": [272, 321, 354, 365, 424, 426, 499, 522, 546, 567, 584, 593, 616, 629, 656, 665, 671, 675, 726, 746, 754, 760, 783, 789, 809, 815, 828, 833, 872, 878, 914, 919, 925, 999, 1022, 1079, 1087, 1113, 1117, 1133, 1140, 1154]}, "(0, 0, ζ)": {"ζ = 0": [0, 0, 0, 383, 421, 511, 511, 534, 556, 556, 564, 564, 566, 600, 600, 728, 728, 745, 746, 746, 799, 800, 800, 803, 816, 836, 836, 842, 842, 877, 892, 892, 913, 1042, 1042, 1051, 1061, 1061, 1105, 1135, 1135, 1152], "ζ = 3/4*": [166, 166, 236, 371, 428, 428, 461, 479, 524, 524, 616, 616, 625, 625, 640, 659, 659, 733, 771, 771, 782, 791, 811, 811, 811, 831, 831, 853, 853, 878, 895, 900, 900, 1051, 1053, 1053, 1063, 1063, 1091, 1138, 1138, 1159], "ζ = 3/2": [274, 274, 308, 323, 323, 361, 421, 530, 530, 573, 573, 622, 646, 646, 651, 690, 690, 696, 745, 745, 750, 770, 813, 816, 816, 821, 821, 870, 870, 879, 880, 907, 907, 1056, 1058, 1058, 1070, 1070, 1075, 1141, 1141, 1166]}}, "density_of_states": {"bin_width_cm-1": 100, "percent_of_modes": [0, 1, 3, 6, 6, 10, 15, 14, 17, 6, 10, 12]}, "mean_frequency_cm-1": 750, "mean_frequency_by_element_cm-1": {"B": 770, "O": 627}, "debye_temperature_of_the_mean_frequency_K": 1438, "widest_gap_cm-1": 67, "branch_groups": [{"branches": 33, "range_cm-1": [0, 932], "kinetic_energy_percent": {"B": 85, "O": 15}}, {"branches": 9, "range_cm-1": [999, 1166], "kinetic_energy_percent": {"B": 88, "O": 12}}], "zero_point_energy_meV_per_atom": 139.4, "vibrational_free_energy_meV_per_atom": {"50 K": 139, "100 K": 139, "200 K": 138, "298 K": 135, "600 K": 103, "1000 K": 16}, "vibrational_entropy_J_per_K_mol_atoms": {"50 K": 0.0, "100 K": 0.3, "200 K": 2.0, "298 K": 5.0, "600 K": 15.4, "1000 K": 26.0}, "isochoric_heat_capacity_J_per_K_mol_atoms": {"50 K": 0.1, "100 K": 0.9, "200 K": 5.1, "298 K": 10.1, "600 K": 19.0, "1000 K": 22.5}, "isochoric_specific_heat_at_298_K_J_per_g_K": 0.872, "mean_on_site_force_constant_N_per_m": {"B": 414, "O": 442}, "rms_displacement_along_one_axis_at_298_K_Å": {"B": 0.054, "O": 0.055}, "rms_displacement_along_one_axis_at_0_K_Å": {"B": 0.048, "O": 0.046}, "rms_displacement_by_axis_at_298_K_Å": {"B": {"c": 0.056, "perpendicular to c": 0.053}, "O": {"c": 0.069, "perpendicular to c": 0.047}}}, "measured": ["Measured on B0.857143O0.142857 (alloy, R-3m): heat capacity 10.24 J/(mol K) (298.15 K, calorimetric data of Tsagareishvili et al.).", "Measured on B0.857143O0.142857 (alloy, R-3m): heat capacity 10.24 J/(mol K), or 10.24 J/(K·mol of atoms) (298.15 K, calorimetric data of Tsagareishvili et al.).", "Measured on B0.857143O0.142857 (alloy, R-3m): standard entropy 5.621 J/(mol K) (298.15 K).", "Measured on B0.857143O0.142857 (alloy, R-3m): standard entropy 5.621 J/(mol K), or 5.621 J/(K·mol of atoms) (298.15 K)."], "structure": {"cell": {"a": 5.372, "c": 12.28}, "sites": [["B", "18h", 0.1105, 0.8895, 0.3875], ["B", "18h", 0.1581, 0.8419, 0.1404], ["O", "6c", 0, 0, 0.1218]], "relaxed_in": "r²SCAN", "starting_structure": "a measured one from the Crystallography Open Database"}, "ground_state": {"method": "r²SCAN", "program": "dft", "energy_above_hull_meV_per_atom": 0, "magnetic_order": "none"}, "notes_on_the_results": {"notes": ["The optical frequencies at Γ are without the shift of the longitudinal modes, which takes none above the highest.", "The zone's boundary is listed only where a wave doubles the cell. The softest mode there has 54% of its kinetic energy on O and 46% on B. O moves furthest."]}, "run_times": {"this_property": ["r²SCAN single point, 11 runs (14 atoms, 6×6×6 k-mesh): 8 to 18 s each on 4 vCPUs (AMD EPYC), summing to 2.7 min.", "r²SCAN single point, 29 runs (28 atoms, 108 k-points): 7 to 13 s each on 16 vCPUs (AMD EPYC), summing to 4.4 min.", "r²SCAN DFPT permittivity and Born charges with their ground state (14 atoms, 175 k-points, further k-points of its own for the field's response): 17 s on 4 vCPUs (Intel Xeon 6975P-C).", "phonopy, phonon spectrum and thermal properties from given force constants (14 atoms): 4 s on 4 vCPUs (AMD EPYC).", "phonopy, phonon density of states from given force constants (14 atoms): 2 s on 4 vCPUs (AMD EPYC).", "phonopy, phonon dispersion from given force constants (14 atoms): 2 s on 4 vCPUs (AMD EPYC).", "Together these used 83 vCPU-minutes."]}}